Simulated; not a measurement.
{"formula": "CaTi3O(PO4)3", "space_group": "P2_1/m", "property": "band gap and magnetic moments under pressure", "method": {"name": "r²SCAN+U (U = 1.4 eV on Ti), from cells of slightly less and more volume with the shape and atoms relaxed, at 0 K", "program": "dft", "known_error": "In our tests of r²SCAN on nine mostly stiff crystals without moments, the gap's dE/d ln V was on average 1.0 eV from the measured one and its dE/dP 7 meV per GPa, though a soft crystal's error per GPa can be many times that, and those tests say nothing of a magnet's slopes."}, "notes": ["The remaining notes are on the crystal's structure and ground state.", "r²SCAN+U can choose the wrong magnetic order, or give one to a crystal that really has none.", "A U can give moments to a compound with one d electron that really has none, as it does the metal SrVO₃, and VO₂, whose ions really pair."], "caution": "Some of these results are doubtful; see the notes after them.", "values": {"gap_slope_with_pressure_meV_per_GPa": null, "gap_slope_with_log_volume_eV": null, "least_direct_gap_slope_with_log_volume_eV": null, "log_moment_slope_with_log_volume": 0.17, "hydrostatic_bulk_modulus_GPa": 80.8}, "structure": {"cell": {"a": 7.537, "b": 6.477, "c": 10.317, "beta": 99.14}, "sites": [["Ca", "2e", 0.348, 0.25, 0.8082], ["Ti", "2a", 0, 0, 0], ["Ti", "2e", 0.3445, 0.25, 0.2066], ["Ti", "2e", 0.7888, 0.25, 0.4317], ["P", "2e", 0.2276, 0.25, 0.4985], ["P", "2e", 0.6746, 0.25, 0.1116], ["P", "2e", 0.7439, 0.25, 0.7612], ["O", "2e", 0.0349, 0.25, 0.4189], ["O", "2e", 0.1165, 0.25, 0.0932], ["O", "2e", 0.3604, 0.25, 0.4018], ["O", "2e", 0.4855, 0.25, 0.0326], ["O", "2e", 0.6323, 0.25, 0.2542], ["O", "2e", 0.7938, 0.25, 0.625], ["O", "2e", 0.9209, 0.25, 0.864], ["O", "4f", 0.2179, 0.5534, 0.9054], ["O", "4f", 0.2538, 0.0632, 0.5917], ["O", "4f", 0.3721, 0.5649, 0.2123]], "relaxed_in": "r²SCAN+U (U = 1.4 eV on Ti)", "starting_structure": "a calculated one from the Materials Project"}, "ground_state": {"method": "r²SCAN+U", "program": "dft", "energy_above_hull_meV_per_atom": 12, "band_gap_eV": 1.23, "magnetic_order": "ferrimagnetic", "kind_of_order_is_decided_in_this_method": false}, "notes_on_the_results": {"notes": ["With 2% less and more volume (steps of 0.02 in ln V), and the shape and atoms relaxed, in the same magnetic order, the pressure changes by +1.60 and −1.63 GPa, which is a bulk modulus of 80.8 GPa. Each 1% of volume changes a by 0.70%, b by 0.10% and c by 0.23%, and the angles too.", "The r²SCAN+U gap changes by +34 meV when squeezed and by −14 meV when stretched. Those make no single slope. The squeezed side alone gives a dE/d ln V of −1.69 eV and the stretched side −0.69, and neither counts as a result.", "The least direct gap changes by +37 meV when squeezed and by −15 meV when stretched. Those make no single slope. The squeezed side alone gives a dE/d ln V of −1.86 eV and the stretched side −0.76, and neither counts as a result.", "The integral of the spin density's size, which is 0.16 μB per atom, changes by −0.33% when squeezed and by +0.34% when stretched, so d ln m/d ln V is 0.17. The net moment doesn't change.", "The remaining notes are on the crystal's structure and ground state.", "The magnetic order is undecided, since the lowest states are too close to rank with confidence.", "The gap depends on the order: in r²SCAN+U and on the same k-points, another state, with opposed spins and no net moment, has a gap that is 0.05 eV narrower."]}, "run_times": {"this_property": ["r²SCAN+U relaxation in a fixed cell, 9 runs (40 atoms, 80 k-points, spin-polarised): from 71 s (3 steps) to 6.3 min (7 steps) on 16 vCPUs, summing to 40 min.", "r²SCAN+U single point with band energies, 3 runs (40 atoms, 80 k-points, spin-polarised): from 88 s (bands at 36 k-points) to 2.1 min (bands at 38 k-points) on 16 vCPUs (Intel Xeon), summing to 5.5 min.", "Together these used 12 vCPU-hours."]}}